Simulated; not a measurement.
{"formula": "Rb3KCu2F9", "space_group": "P-3m1", "property": "orbital make-up of the electronic states", "method": {"name": "r²SCAN, with Löwdin's projections of the states", "program": "our DFT code", "known_error": "In our tests on 61 crystals, our DFT code and VASP agreed within 0.05 eV on a centre and 1 point on a share nine times in ten, but another choice of orbitals often changes a share by 10 to 60% of itself, and typically moves a centre by 0.1 eV, or by 0.3 for an early metal's d and 0.7 for a metal's p."}, "notes": ["Our DFT code projects the states on free atoms' orbitals, made orthogonal by Löwdin's method, and our own script averages over energy, so counts and shares are approximate.", "A shell's centre is the mean energy of the middle 80% of its filled states, over all its element's atoms, and its marks are the means around their 10% and 90% points. Its count includes its share of the bonds, so a formally empty shell has one too.", "What a shell has below the lowest energy that is counted, as in the 2s bands of N, O and F, is left out, so its count can be short.", "Energies are from the valence-band top, and states are counted down to −12 eV, or −17 for Rb 4p and K 3p. A shell may have gaps between its marks, so its centre is a mean and needn't be a level. Weight in a distant band can pull a mark far out, and the centre too.", "The shares of the highest filled and the lowest empty state are means over any states that are degenerate with them. Those within 0.3 eV can differ, since a flatter band nearby can outweigh that state.", "The rest of the states lies in shells that aren't named, such as most elements' outer s, or in no orbital, as between the atoms. Most metals' empty p shells aren't projected on, so their neighbours' counts and shares take in part of that weight.", "These states are calculated without spin–orbit coupling, which would split Rb 4p.", "The remaining notes are on the crystal's structure and ground state.", "r²SCAN can choose the wrong magnetic order, or give one to a crystal that really has none."], "caution": "The crystal's structure or ground state is in some doubt; see the notes after the results.", "structure": {"cell": {"a": 5.946, "c": 7.593}, "sites": [["Rb", "1a", 0, 0, 0], ["Rb", "2d", "1/3", "2/3", 0.3311], ["K", "1b", 0, 0, 0.5], ["Cu", "2d", "1/3", "2/3", 0.8552], ["F", "3e", 0.5, 0, 0], ["F", "6i", 0.1829, 0.8171, 0.7099]], "relaxed_in": "r²SCAN", "starting_structure": "a calculated one from the Alexandria database"}, "values": {"filled_shells": {"Rb 4p": {"electrons_per_atom": 6.0, "centre_eV": -8.9, "lower_mark_eV": -9.2, "upper_mark_eV": -8.4}, "K 3p": {"electrons_per_atom": 6.0, "centre_eV": -11.24, "lower_mark_eV": -11.3, "upper_mark_eV": -10.8}, "Cu 3d": {"electrons_per_atom": 8.9, "centre_eV": -3.35, "lower_mark_eV": -5.5, "upper_mark_eV": -1.5}, "F 2p": {"electrons_per_atom": 5.7, "centre_eV": -3.27, "lower_mark_eV": -5.3, "upper_mark_eV": -2.0}}, "shares_within_0.3_eV_of_the_valence_band_top_percent": {"Cu 3d": 64, "F 2p": 32, "the rest": 4}, "shares_within_0.3_eV_of_the_conduction_band_bottom_percent": {"Cu 3d": 63, "F 2p": 34, "the rest": 3}, "shares_of_the_highest_filled_state_percent": {"Cu 3d": 64, "F 2p": 33, "the rest": 3}, "shares_of_the_lowest_empty_state_percent": {"Cu 3d": 61, "F 2p": 37, "the rest": 3}}, "ground_state": {"method": "r²SCAN", "program": "our DFT code", "energy_above_hull_meV_per_atom": 29, "magnetic_order": "antiferromagnetic"}, "notes_on_the_results": {"notes": ["The highest energy at which Rb 4p holds most of the states is −8.38 eV, and the next band begins 1.80 eV above that. The highest energy at which K 3p holds most of the states is −11.13 eV, and the next band begins 1.85 eV above that.", "The remaining notes are on the crystal's structure and ground state.", "In its magnetic order, a distortion strains the crystal by up to 2.0% and shifts atoms by up to 0.05 Å, which is averaged out in the structure that is given.", "Without a U, the gap in r²SCAN of a compound with moments on an open d shell can be several times too narrow."]}, "run_times": {"this_property": ["Our DFT code, r²SCAN single point with density of states (30 atoms, 6×6×6 k-mesh, 11×11×11 k-mesh for the density of states, spin-polarised): 10 min on 16 vCPUs (Intel Xeon)."]}}